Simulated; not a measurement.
{"material": "amorphous Sc₀.₇Al₀.₃O₁.₅ on Si", "family": "amorphous insulators on silicon, germanium and other cubic channels", "design": {"channel": "Si", "host": "Sc", "guest": "Al", "share": 0.3, "nitrogen": 0}, "what": "one cell of amorphous Sc₀.₇Al₀.₃O₁.₅", "formula": "Al13Sc31O66", "method": "Quenched from the melt with the learned potential PET-MAD, which also gave the vibrations, and relaxed with its cell in r²SCAN (our DFT code). The gap with vibrations is from one snapshot, so its difference from the gap at rest is noisy. A gap is at Γ. It passes over one filled level for every 20 anions, and up to as many empty ones that are spread over fewer than ten atoms. Our DFT code is version 0.2.0, and VASP is version 6.6.1, in our patched build r10. PET-MAD gives forces in two ways, as the gradient of its energy and by a quicker direct prediction, which needn't agree with it. This cell was quenched with the gradient, and the glasses in the method's own check against measurements with the direct forces. The optical permittivity is from r²SCAN in VASP.", "check_against_measurements": {"summary": "This method failed its check, against internal photoemission from one group on 12 channels and photoemission from seven groups on silicon. Between channels, a change in the insulator's conduction edge over the channel's valence edge was 0.68 eV off (root mean square), where 0.5 was allowed and predicting no change gives 0.70. A change of insulator was 0.69 eV off for electrons, against 0.64, and 0.87 for holes, against 0.92. Without silica, both were about twice as far off as predicting no change. Against internal photoemission, the conduction edges of insulators other than silica lay 0.5 eV too low on silicon, on average, and 0.5 eV too high on germanium. Barriers for holes were 0.7 eV too high on average, and Al₂O₃'s and HfO₂'s on silicon 0.9 to 2.3 eV too high. Nine of the alloy channels weren't compared, SiGe among them. The channel's gap, which the barrier for electrons subtracts, is unchecked, as are the density, the permittivity and the bonds.", "properties": {}}, "caveats": ["By our own rule, a cell is partly crystallised if its cations' strongest Bragg peak is over half a perfect crystal's. Glassy ones have 0.15 to 0.4 of it, and some lie between.", "The hybrid's gaps of these glasses can miss those of real films by about 2 eV either way. Silica's is 9.9 eV against a measured 8.9 (Afanas'ev and Stesmans, 2000)."], "quench_ps": 13.8, "partly_crystallised": false, "density_g_cm3": 3.541, "optical_permittivity_zz": 3.822, "gap_ev": {"r2scan": 4.224, "hse06": 5.457, "dielectric_dependent_pbe0": 6.344, "dielectric_dependent_pbe0_with_vibrations": 6.234}, "cations": {"Al": {"anions_around": 4.538, "median_bond_angstrom": 1.799}, "Sc": {"anions_around": 6.032, "median_bond_angstrom": 2.124}}, "largest_force_left_ev_angstrom": 0.046, "structure_from_learned_potential": {"lattice_angstrom": [[10.98, 0.0, 0.0], [0.0, 10.98, 0.0], [0.0, 0.0, 10.98]], "sites_fractional": [["Al", 0.6777, 0.9912, 0.4898], ["O", 0.8211, 0.8339, 0.9831], ["O", 0.6872, 0.1364, 0.406], ["Al", 0.2683, 0.1473, 0.9121], ["O", 0.4844, 0.9057, 0.1202], ["O", 0.7118, 0.3621, 0.4425], ["O", 0.8549, 0.6966, 0.777], ["Sc", 0.501, 0.2915, 0.0842], ["O", 0.3537, 0.3527, 0.214], ["O", 0.1966, 0.3034, 0.449], ["O", 0.8777, 0.7374, 0.3431], ["O", 0.7965, 0.6016, 0.5444], ["O", 0.1042, 0.6548, 0.3856], ["O", 0.5617, 0.3506, 0.9116], ["Sc", 0.0174, 0.023, 0.5317], ["Al", 0.6101, 0.9358, 0.7206], ["Sc", 0.2371, 0.7515, 0.3109], ["O", 0.743, 0.4995, 0.769], ["Al", 0.7278, 0.5229, 0.4211], ["Sc", 0.9096, 0.8647, 0.8091], ["O", 0.725, 0.2603, 0.6642], ["Al", 0.4171, 0.4758, 0.5619], ["Sc", 0.4237, 0.7315, 0.7775], ["O", 0.8206, 0.5198, 0.2911], ["Sc", 0.7173, 0.9966, 0.997], ["O", 0.8579, 0.1072, 0.0183], ["O", 0.2758, 0.4347, 0.644], ["O", 0.6103, 0.0608, 0.6183], ["O", 0.1098, 0.9084, 0.4084], ["Sc", 0.151, 0.7792, 0.5714], ["Sc", 0.5052, 0.7242, 0.1115], ["O", 0.3195, 0.9993, 0.9356], ["O", 0.778, 0.0025, 0.7978], ["O", 0.3119, 0.8103, 0.4726], ["Sc", 0.4802, 0.73, 0.4529], ["Al", 0.4687, 0.9889, 0.9848], ["O", 0.5266, 0.1999, 0.2577], ["Sc", 0.3751, 0.9824, 0.5274], ["O", 0.3299, 0.5566, 0.4388], ["O", 0.301, 0.2135, 0.7744], ["O", 0.9782, 0.9751, 0.1981], ["Sc", 0.1827, 0.5751, 0.7702], ["Al", 0.8142, 0.1543, 0.7564], ["O", 0.4425, 0.5531, 0.0972], ["O", 0.1592, 0.1938, 0.2433], ["Al", 0.6653, 0.2797, 0.3028], ["Sc", 0.3562, 0.2322, 0.3495], ["Sc", 0.1957, 0.315, 0.1022], ["Sc", 0.8529, 0.2979, 0.0426], ["O", 0.969, 0.1756, 0.4032], ["Sc", 0.0154, 0.0359, 0.0281], ["O", 0.5581, 0.1135, 0.038], ["O", 0.6974, 0.8315, 0.6142], ["Sc", 0.6681, 0.6459, 0.6788], ["Sc", 0.2132, 0.8347, 0.974], ["Al", 0.9703, 0.5964, 0.2984], ["O", 0.4139, 0.7076, 0.2733], ["Sc", 0.15, 0.4928, 0.4842], ["O", 0.1627, 0.6634, 0.9442], ["O", 0.2054, 0.4942, 0.0795], ["O", 0.4619, 0.877, 0.6678], ["O", 0.344, 0.2706, 0.9891], ["O", 0.7927, 0.2403, 0.212], ["O", 0.4672, 0.3699, 0.4396], ["O", 0.6881, 0.6761, 0.1192], ["O", 0.0581, 0.9125, 0.9035], ["O", 0.6013, 0.6893, 0.8425], ["O", 0.9335, 0.1413, 0.6501], ["O", 0.1333, 0.1622, 0.9898], ["O", 0.8034, 0.4865, 0.0264], ["O", 0.5526, 0.9131, 0.4158], ["O", 0.5904, 0.5948, 0.387], ["Sc", 0.9209, 0.5263, 0.6943], ["O", 0.4005, 0.1678, 0.5341], ["Sc", 0.8547, 0.8056, 0.1742], ["Sc", 0.2419, 0.2222, 0.6085], ["Sc", 0.7534, 0.6472, 0.9296], ["O", 0.7245, 0.959, 0.1934], ["O", 0.6144, 0.4111, 0.2039], ["Sc", 0.8555, 0.7862, 0.5132], ["Sc", 0.5729, 0.2467, 0.5525], ["O", 0.379, 0.7447, 0.9679], ["O", 0.3491, 0.536, 0.8519], ["O", 0.5194, 0.3793, 0.6745], ["O", 0.5724, 0.936, 0.878], ["O", 0.9883, 0.8617, 0.6265], ["O", 0.0144, 0.3572, 0.0767], ["O", 0.8343, 0.9629, 0.4526], ["Al", 0.6756, 0.3578, 0.7961], ["Sc", 0.4432, 0.5032, 0.2858], ["O", 0.0787, 0.6133, 0.6177], ["O", 0.2472, 0.7466, 0.7247], ["Sc", 0.8631, 0.2723, 0.53], ["O", 0.0454, 0.4419, 0.3284], ["Sc", 0.4024, 0.3658, 0.8189], ["O", 0.9729, 0.6561, 0.145], ["Sc", 0.0354, 0.5335, 0.019], ["Al", 0.726, 0.5236, 0.1621], ["Sc", 0.166, 0.0046, 0.2704], ["Al", 0.313, 0.587, 0.0018], ["O", 0.4893, 0.6222, 0.6179], ["O", 0.2047, 0.8616, 0.1591], ["O", 0.3472, 0.0393, 0.33], ["O", 0.9742, 0.3987, 0.5713], ["Al", 0.0737, 0.2855, 0.345], ["O", 0.7962, 0.2684, 0.8686], ["O", 0.1962, 0.0465, 0.586], ["Sc", 0.8416, 0.0749, 0.282], ["Sc", 0.5362, 0.0138, 0.2535], ["O", 0.0296, 0.4946, 0.8346]]}, "structure_after_r2scan": {"lattice_angstrom": [[10.903, -0.049, 0.084], [-0.049, 10.917, -0.025], [0.084, -0.025, 11.033]], "sites_fractional": [["Al", 0.6746, 0.9811, 0.4908], ["O", 0.8304, 0.8421, 0.9786], ["O", 0.6742, 0.127, 0.3999], ["Al", 0.2624, 0.1397, 0.9259], ["O", 0.4826, 0.912, 0.1211], ["O", 0.7142, 0.3584, 0.4377], ["O", 0.8549, 0.6991, 0.7722], ["Sc", 0.5014, 0.2942, 0.0812], ["O", 0.3536, 0.3552, 0.2199], ["O", 0.1912, 0.307, 0.467], ["O", 0.8811, 0.7399, 0.3362], ["O", 0.7994, 0.6045, 0.5365], ["O", 0.1061, 0.6557, 0.3712], ["O", 0.5565, 0.3533, 0.9091], ["Sc", 0.0175, 0.0248, 0.5181], ["Al", 0.6134, 0.9359, 0.7216], ["Sc", 0.2238, 0.78, 0.3174], ["O", 0.7464, 0.4943, 0.7523], ["Al", 0.7277, 0.5219, 0.4168], ["Sc", 0.9052, 0.8706, 0.796], ["O", 0.7229, 0.2487, 0.6599], ["Al", 0.4199, 0.4683, 0.5697], ["Sc", 0.4371, 0.726, 0.7927], ["O", 0.8216, 0.5199, 0.2865], ["Sc", 0.716, 0.0001, 0.9955], ["O", 0.8646, 0.1071, 0.9894], ["O", 0.2823, 0.4328, 0.659], ["O", 0.5899, 0.0536, 0.611], ["O", 0.1124, 0.9315, 0.384], ["Sc", 0.1685, 0.8138, 0.615], ["Sc", 0.5017, 0.7288, 0.1246], ["O", 0.328, 0.9961, 0.9209], ["O", 0.7687, 0.0057, 0.7844], ["O", 0.3045, 0.8144, 0.4884], ["Sc", 0.4669, 0.7195, 0.4606], ["Al", 0.4712, 0.9874, 0.9825], ["O", 0.5234, 0.2005, 0.2511], ["Sc", 0.3933, 0.9802, 0.5341], ["O", 0.3369, 0.5552, 0.4523], ["O", 0.2627, 0.2174, 0.7901], ["O", 0.9672, 0.9743, 0.1911], ["Sc", 0.1894, 0.5745, 0.7738], ["Al", 0.8205, 0.1579, 0.7576], ["O", 0.443, 0.5552, 0.1057], ["O", 0.1663, 0.206, 0.2616], ["Al", 0.6631, 0.2779, 0.2979], ["Sc", 0.3511, 0.2325, 0.3548], ["Sc", 0.1962, 0.3155, 0.1135], ["Sc", 0.8511, 0.2954, 0.0339], ["O", 0.9608, 0.1817, 0.4038], ["Sc", 0.0068, 0.0126, 0.0201], ["O", 0.5618, 0.1171, 0.0239], ["O", 0.7026, 0.8365, 0.6093], ["Sc", 0.674, 0.6451, 0.6759], ["Sc", 0.2164, 0.8311, 0.957], ["Al", 0.9732, 0.5964, 0.2895], ["O", 0.4012, 0.7123, 0.2825], ["Sc", 0.1518, 0.5074, 0.483], ["O", 0.1644, 0.6572, 0.9496], ["O", 0.2047, 0.4919, 0.0846], ["O", 0.4679, 0.8645, 0.6713], ["O", 0.3397, 0.2676, 0.9939], ["O", 0.7879, 0.2322, 0.2026], ["O", 0.4683, 0.3651, 0.4433], ["O", 0.6895, 0.679, 0.1186], ["O", 0.0621, 0.9097, 0.8797], ["O", 0.6106, 0.6825, 0.8439], ["O", 0.944, 0.1483, 0.6509], ["O", 0.1504, 0.1217, 0.0396], ["O", 0.806, 0.4867, 0.0228], ["O", 0.5468, 0.9055, 0.4177], ["O", 0.5898, 0.595, 0.385], ["Sc", 0.9274, 0.534, 0.6916], ["O", 0.3903, 0.1666, 0.5411], ["Sc", 0.8504, 0.8058, 0.1718], ["Sc", 0.2287, 0.2093, 0.6187], ["Sc", 0.7605, 0.6518, 0.9315], ["O", 0.721, 0.9588, 0.1881], ["O", 0.6162, 0.411, 0.2022], ["Sc", 0.8614, 0.7849, 0.5052], ["Sc", 0.5702, 0.2397, 0.5503], ["O", 0.3841, 0.743, 0.9775], ["O", 0.3543, 0.536, 0.8608], ["O", 0.5207, 0.3695, 0.6784], ["O", 0.5754, 0.9234, 0.8797], ["O", 0.9862, 0.8682, 0.6184], ["O", 0.0189, 0.3447, 0.0589], ["O", 0.8337, 0.9648, 0.4487], ["Al", 0.6678, 0.3573, 0.7876], ["Sc", 0.4412, 0.5042, 0.2896], ["O", 0.0946, 0.6297, 0.6215], ["O", 0.2548, 0.7576, 0.7583], ["Sc", 0.8637, 0.2787, 0.5339], ["O", 0.0483, 0.4433, 0.3239], ["Sc", 0.392, 0.3625, 0.8203], ["O", 0.9672, 0.654, 0.1362], ["Sc", 0.0367, 0.5286, 0.0164], ["Al", 0.7277, 0.5248, 0.1591], ["Sc", 0.1712, 0.0205, 0.2388], ["Al", 0.314, 0.5871, 0.0104], ["O", 0.4943, 0.614, 0.6245], ["O", 0.1999, 0.8645, 0.1437], ["O", 0.3485, 0.0404, 0.3264], ["O", 0.9762, 0.4102, 0.5651], ["Al", 0.0734, 0.2915, 0.3593], ["O", 0.7919, 0.2767, 0.8619], ["O", 0.1951, 0.0238, 0.597], ["Sc", 0.8371, 0.0734, 0.2833], ["Sc", 0.5321, 0.0152, 0.2603], ["O", 0.0311, 0.4972, 0.8308]]}, "run_times": ["r²SCAN and HSE06 on the channel's crystal in our DFT code (8 atoms): 26 s on 16 vCPUs (Intel Xeon).", "melt and quench of the insulator on the channel with PET-MAD, 10 runs (229 atoms): 664 to 1,598 s each on 16 vCPUs (AMD EPYC, Intel Xeon).", "r²SCAN relaxation of the stack in our DFT code, 10 runs (229 atoms): 107 to 351 s each on 16 vCPUs (AMD EPYC, Intel Xeon).", "melt, quench and vibrations of the glass with PET-MAD, on its energy's gradient, 6 runs (110 atoms): 1,768 to 1,846 s each on 4 vCPUs (Intel Xeon).", "r²SCAN relaxation of the glass in our DFT code, 6 runs (110 atoms): 106 to 324 s each on 16 vCPUs (AMD EPYC, Intel Xeon).", "levels of the glass in our DFT code, once with HSE06 and twice with dielectric-dependent PBE0, 6 runs (110 atoms): 231 to 377 s each on 16 vCPUs (AMD EPYC, Intel Xeon)."]}